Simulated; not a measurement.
{"formula": "CsErS2", "space_group": "P6_3/mmc", "property": "band gap", "method": {"name": "HSE06, without phonons or spin–orbit coupling", "program": "our DFT code", "known_error": "In our tests on six semiconductors with 4f electrons in the core, HSE06's gap was narrower than the measured one, mostly an edge of absorption, by 0.35 eV on average and by up to 0.6."}, "notes": ["Real 4f levels can lie within the gap, and absorb light below it.", "The remaining notes are on the crystal's structure and ground state.", "Er is calculated as trivalent, with its 4f electrons held in the core, so their moment and levels are left out. Its PAW file is pslibrary's, regenerated with an added f projector that was set by agreement with VASP."], "structure": {"cell": {"a": 4.014, "c": 15.987}, "sites": [["Cs", "2c", "1/3", "2/3", 0.25], ["Er", "2a", 0, 0, 0], ["S", "4f", "1/3", "2/3", 0.5909]], "relaxed_in": "r²SCAN+rVV10", "starting_structure": "a calculated one from the Open Quantum Materials Database"}, "values": {"band_gap_eV": 3.07, "gap_type": "indirect", "valence_top_at": "Γ", "conduction_bottom_at": "M", "least_direct_gap_eV": 3.82, "least_direct_gap_at": "M"}, "ground_state": {"method": "r²SCAN+rVV10", "program": "our DFT code", "energy_above_hull_meV_per_atom": 0, "band_gap_eV": 2.49, "magnetic_order_without_4f_moments": "none"}, "run_times": {"this_property": ["Our DFT code, HSE06 single point (8 atoms, 72 k-points): 23 s on 16 vCPUs (AMD EPYC)."]}}